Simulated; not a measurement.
{"formula": "Sb2Se3", "space_group": "R-3m", "property": "Seebeck coefficient against doping and temperature", "of": {"carriers": "holes"}, "method": {"name": "Boltzmann equation at a constant relaxation time, on HSE06's bands with spin–orbit coupling, as our own script fitted them to its levels and r²SCAN's", "program": "The DFT code and BoltzTraP2 26.3.1", "known_error": "In our tests on five undoped semimetals at 300 K, it had the wrong sign in two, and missed the measured coefficients by 8 to 79 μV/K, while it gave another, Fe₂VAl, a false gap of about 1 eV. In later tests with the DFT code on ScAs and WSi₂, whose bands overlap by over 1 eV, it had the right signs, and missed their small coefficients by up to 7 μV/K. In our tests on 16 doped crystals with gaps under 1 eV in r²SCAN, it missed 66 measured coefficients by 20 μV/K in the median, and nine in ten by under 70. Our checks add no k-points between the lines that a note describes, so a value can occasionally be off by several times what they show, above all where many bands cross near an edge, as in a supercell."}, "notes": ["Each mass is that of one parabolic band with as many holes and the same conductivity or Seebeck coefficient. Those are of the holes alone, and count the undoped crystal's own among them.", "The values without an axis are for grains of all orientations side by side.", "While one sign of carrier conducts, the coefficient depends on how the relaxation time changes with energy, and not on its length. The second set of values has scattering in proportion to the density of states, which in doped crystals missed measurements by more, nearly always falling short, and sometimes had the wrong sign.", "Doping only moves the Fermi level in the static crystal's bands, which is crude at 10²¹ per cm³. Phonon drag and polarons are left out, and whether the crystal can be so doped or so heated isn't calculated.", "The remaining notes are on the crystal's structure and ground state.", "With spin–orbit coupling a gap in r²SCAN+rVV10 is usually too narrow, so it needn't be nearer the real one than the gap without."], "caution": "Some of these results are doubtful; see the notes after them.", "values": {"net_doping_per_cm3": [1e+18, 1e+19, 1e+20, 1e+21], "seebeck_coefficient_microvolt_per_K": {"300 K": [266, 125, 105, 38], "600 K": [146, 269, 187, 75], "900 K": [36, 252, 245, 108]}, "seebeck_coefficient_with_scattering_by_density_of_states_microvolt_per_K": {"300 K": [185, 50, -13, 11], "600 K": [-16, 110, 21, 16], "900 K": [-88, 11, 56, 19]}, "seebeck_coefficient_by_axis_microvolt_per_K": {"a": {"300 K": [272, 132, 103, 38], "600 K": [113, 274, 185, 75], "900 K": [-4, 229, 244, 108]}, "c": {"300 K": [255, 110, 112, 38], "600 K": [244, 256, 191, 76], "900 K": [204, 319, 248, 110]}}, "conductivity_over_relaxation_time_1e18_per_ohm_m_s": {"300 K": [0.14, 1.2, 9.2, 74], "600 K": [0.24, 1.0, 8.8, 68], "900 K": [0.93, 1.2, 8.0, 61]}, "conductivity_over_relaxation_time_by_axis_1e18_per_ohm_m_s": {"a": {"300 K": [0.14, 1.2, 10, 80], "600 K": [0.27, 1.1, 9.8, 74], "900 K": [1.1, 1.4, 8.8, 66]}, "c": {"300 K": [0.15, 1.1, 6.7, 61], "600 K": [0.18, 0.89, 6.9, 56], "900 K": [0.53, 0.91, 6.4, 50]}}, "undoped_seebeck_coefficient_microvolt_per_K": {"300 K": -82, "600 K": -33, "900 K": 1}, "undoped_seebeck_coefficient_with_scattering_by_density_of_states_microvolt_per_K": {"300 K": -165, "600 K": -114, "900 K": -97}, "undoped_seebeck_coefficient_by_axis_microvolt_per_K": {"a": {"300 K": -135, "600 K": -71, "900 K": -38}, "c": {"300 K": 78, "600 K": 113, "900 K": 176}}, "undoped_conductivity_over_relaxation_time_1e18_per_ohm_m_s": {"300 K": 0.012, "600 K": 0.23, "900 K": 0.93}, "undoped_conductivity_over_relaxation_time_by_axis_1e18_per_ohm_m_s": {"a": {"300 K": 0.014, "600 K": 0.27, "900 K": 1.1}, "c": {"300 K": 0.0092, "600 K": 0.14, "900 K": 0.51}}, "undoped_carriers_of_each_sign_per_cm3": {"300 K": 3.3e+16, "600 K": 8.3e+17, "900 K": 4.3e+18}, "fermi_level_below_the_valence_band_top_eV": {"300 K": [-0.01, 0.08, 0.24, 0.44], "600 K": [-0.08, 0.03, 0.2, 0.43], "900 K": [-0.12, -0.05, 0.14, 0.4]}, "conductivity_mass_in_electron_masses": {"300 K": [0.2, 0.24, 0.31, 0.38], "600 K": [0.26, 0.27, 0.32, 0.41], "900 K": [0.32, 0.32, 0.35, 0.46]}, "seebeck_mass_in_electron_masses": {"300 K": [0.17, 0.22, 0.83, 1.3], "600 K": [0.35, 0.43, 0.92, 1.3], "900 K": [0.73, 0.76, 1.0, 1.3]}, "highest_power_factor_over_relaxation_time_1e10_W_per_m_K2_s": {"300 K": 21, "600 K": 50, "900 K": 78}, "doping_at_that_power_factor_per_cm3": {"300 K": 3e+20, "600 K": 4e+20, "900 K": 5e+20}, "seebeck_coefficient_at_that_power_factor_microvolt_per_K": {"300 K": 87, "600 K": 125, "900 K": 145}, "with_a_coefficient_of_at_least_100_microvolt_per_K": {"highest_power_factor_over_relaxation_time_1e10_W_per_m_K2_s": {"300 K": 19}, "doping_at_that_power_factor_per_cm3": {"300 K": 2e+20}, "seebeck_coefficient_at_that_power_factor_microvolt_per_K": {"300 K": 101}}, "gap_of_these_bands_eV": 0.19}, "structure": {"cell": {"a": 4.03, "c": 28.992}, "sites": [["Sb", "6c", 0, 0, 0.3981], ["Se", "3a", 0, 0, 0], ["Se", "6c", 0, 0, 0.2153]], "relaxed_in": "r²SCAN+rVV10", "starting_structure": "a calculated one from the Open Quantum Materials Database"}, "ground_state": {"method": "r²SCAN+rVV10", "program": "dft", "energy_above_hull_meV_per_atom": 17, "magnetic_order": "none"}, "notes_on_the_results": {"notes": ["The bands are r²SCAN's, corrected by a fit to HSE06's own levels at 40 k-points. Near the edges the fit misses a point that is left out of it by about 4 meV, on average.", "The bands have a gap of 0.19 eV, against a gap of 0.06 eV in r²SCAN with spin–orbit coupling.", "Within 0.3 eV of their top, the valence bands have maxima at Γ (one valley) and at a point near k = (0.25, 0, 1.03) (6 valleys, 0.28 eV lower). Here k is in the reciprocal axes of the conventional cell. Valleys with a barrier of under 15 meV between them count as one. Where two bands cross, the interpolation can make the crossing look like a valley.", "The sums count the calculated bands' states within 1.2 eV of the band edges, with BoltzTraP2's limit on the Fermi function's argument (fd._FD_XMAX) set to 60. For the second set, our script finds the mean squared velocity at each energy in bins of 0.005 meV, on up to eight randomly shifted k-meshes.", "BoltzTraP2 interpolated the bands from 584 k-points that symmetry leaves distinct, and misses further points near the edges by about 1 meV. The crystal's lattice planes lie up to 9.7 Å apart, so each k-point near a band edge was put on a line of 16 across the zone, at right angles to those planes. As a check, the sums were repeated with lines of half as many, and with a Fourier series that is smoother from one line to the next, and on a coarser mesh of the interpolated bands, each time with other random shifts. That changes the given tables of Seebeck coefficients and conductivities by 2% or less, with a coefficient's size taken as at least 86 μV/K and at most 500.", "The undoped crystal's own electrons and holes change the coefficient by 10 μV/K or more up to 10¹⁸ per cm³ at 600 K and up to 10¹⁹ at 900 K, and the second set's often at heavier doping and lower temperature too. Those values hang on the gap, and on giving electrons and holes the same relaxation time.", "The undoped values hang on the gap, and the coefficient above all on the assumption that electrons and holes have the same relaxation time. At 900 K the two sets disagree even in its sign, so the bands alone don't settle it. At 300 K they hold only for a perfect crystal, since a real one's defects can outnumber so few carriers.", "The highest power factor is sought among the dopings of 10¹⁷ to 10²¹ per cm³ that give the coefficient the carriers' own sign, and leave the Fermi level within 0.5 eV of the gap. At 300 K its coefficient is under 100 μV/K in size, so the carriers' own conduction of heat would leave a poor thermoelectric.", "The remaining notes are on the crystal's structure and ground state.", "The crystal lies 17 meV per atom above another structure of this formula, a measured one (COD 1537807) in space group Pnma, whose strongest bonds, judged by their lengths, form chains.", "In r²SCAN+rVV10, a gap as narrow as this crystal's is often half the real one, or less."]}, "run_times": {"this_property": ["r²SCAN single point, 2 runs (5 atoms): 5 s (100 k-points) and 6 s (392 k-points) on 4 vCPUs (AMD EPYC).", "r²SCAN single point with band energies, 3 runs (5 atoms, 200 k-points): from 5 s (bands at 3 k-points) to 8 s (bands at 104 k-points) on 4 vCPUs (AMD EPYC), summing to 18 s.", "r²SCAN+SOC single point with band energies, 5 runs (5 atoms, 147 k-points): from 9 s (bands at 48 k-points) to 13 s (bands at 165 k-points) on 16 vCPUs, summing to 56 s.", "r²SCAN+SOC single point with band energies, 4 runs (5 atoms, 147 k-points): from 12 s (bands at 3 k-points) to 14 s (bands at 8 k-points) on 4 vCPUs (AMD EPYC), summing to 51 s.", "Gaussian-process model of a hybrid's correction to the bands, 3 runs: 1 to 2 s each on 4 vCPUs (AMD EPYC), summing to 4 s.", "HSE06+SOC single point with band energies, 2 runs (5 atoms, 49 k-points, light settings): 62 s (bands at 14 k-points) and 72 s (bands at 18 k-points) on 16 vCPUs (AMD EPYC).", "BoltzTraP2, band interpolation and Boltzmann transport, 4 runs (5 atoms, 4 bands): from 23 s to 56 s (both of those: 584 irreducible k-points) on 4 vCPUs (Intel Xeon), summing to 2.6 min.", "BoltzTraP2, band interpolation and search for valleys (5 atoms, 4 bands, 94 irreducible k-points): 10 s on 4 vCPUs (Intel Xeon).", "Together these used 67 vCPU-minutes."]}}